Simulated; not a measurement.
{"formula": "ZrRuSn", "space_group": "P-62m", "property": "Mössbauer parameters", "of": {"nucleus": "119Sn"}, "method": {"name": "r²SCAN", "program": "dft", "known_error": "In our tests its isomer shifts missed 27 measured ones by 0.12 mm/s on average, and its splittings were typically a quarter off, and too large for tin(II)."}, "notes": ["The parameters are for atoms at rest. Velocities are for the γ ray of 23.87 keV. The splitting has the sign of eQVzz, for the excited level's tabulated quadrupole moment Q of −132 mb (Stone, IAEA, INDC(NDS)-0833, 2021).", "The isomer shift is against CaSnO₃ or SnO₂, from the density at the nucleus by a straight line that is fitted to the measured shifts of 27 sites. How well it ranks similar crystals hasn't been tested.", "Spin–orbit coupling is left out, which can move the gradients at and beside Sn. In our tests it moved some heavy elements' by next to nothing, and Bi's in Bi₂Se₃ by over half."], "values": {"sites": {"Sn": {"isomer_shift_mm_per_s": 1.54, "quadrupole_splitting_mm_per_s": -1.36, "Vzz_1e21_V_per_m2": 16.3, "asymmetry": 0.13, "Vzz_axis": "along c"}}}, "structure": {"cell": {"a": 7.639, "c": 3.337}, "sites": [["Zr", "3f", 0.3891, 0, 0], ["Ru", "1a", 0, 0, 0], ["Ru", "2d", "1/3", "2/3", 0.5], ["Sn", "3g", 0.7195, 0, 0.5]], "relaxed_in": "r²SCAN", "starting_structure": "a calculated one from the Alexandria database"}, "ground_state": {"method": "r²SCAN", "program": "dft", "energy_above_hull_meV_per_atom": 42, "magnetic_order": "none"}, "notes_on_the_results": {"notes": ["By Löwdin's projections, Sn's valence shell holds 1.29 s and 2.93 p electrons, of which the p orbital along the axis of Vzz holds 0.86 electrons, and the two across it 1.04 each on average. These counts move charge from anions to cations, so they compare only between sites with like neighbours, and to about 0.03 electron. In our tests an imbalance of under 0.2 electron followed the gradient poorly. In a few test crystals an s electron was worth about +3.6 mm/s of shift, and a p electron −0.4."]}, "run_times": {"this_property": ["r²SCAN single point with electric field gradients (9 atoms, 2,904 k-points): 20 s on 16 vCPUs (AMD EPYC).", "r²SCAN single point with electric field gradients (9 atoms, 1,539 k-points): 46 s on 4 vCPUs (AMD EPYC).", "r²SCAN single point (9 atoms, 735 k-points): 36 s on 4 vCPUs (AMD EPYC).", "Together these used 11 vCPU-minutes."]}}